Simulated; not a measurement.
{"formula": "NaZn(SO4)F", "space_group": "C2/c", "property": "relaxed structure and formation energy", "method": {"name": "r²SCAN", "program": "dft", "known_error": "On oxides and halides in our tests, it missed measured formation enthalpies by 0.07 eV per atom and volumes by 1% on average. Its competing phases and elements may have used any of our builds. Put on one zero, their energies agreed within 0.13 meV per atom in nine of ten, but about one magnetic run in fifty ended in another state."}, "notes": ["A learned potential took the relaxation's first steps, and DFT finished it. No distortion of lower symmetry was looked for, except any that an order of spins or orbitals brings, so the crystal may be unstable against one.", "The hull is built from a list of measured and predicted phases of these elements, in the same method. Most of those were relaxed by a learned potential and then loosely by DFT, which in a few left the potential's cell as it was.", "A label such as O1 counts that element's sites, in the structure's order.", "Our list of phases has no other structure of this formula, so none was compared.", "The gap in r²SCAN is typically 20 to 30% too narrow, by our tests."], "values": {"formation_energy_eV_per_atom": -1.953, "energy_above_hull_meV_per_atom": 0, "cohesive_energy_eV_per_atom": 4.17, "band_gap_eV": 5.32, "gap_is_direct": false, "least_direct_gap_eV": 5.38, "density_g_per_cm3": 3.65, "volume_Å3_per_atom": 11.56, "magnetic_order": "none", "dimensions_of_bonding": 3, "is_polar": false, "nearest_neighbours_Å": {"S–O": 1.48, "Zn–F": 1.92, "Na–F": 2.16}, "neighbours": {"Na": "1 F at 2.16 Å and 6 O (2 at 2.41, 2 at 2.45 and 2 at 2.77 Å) [2 more O at 3.15 Å]", "Zn": "2 F at 1.92 Å (180° apart) and 4 O at 2.15 Å [ZnF₂O₄ octahedron]", "S": "4 O (2 at 1.48 and 2 at 1.49 Å)", "O1": "1 S at 1.49 Å, 1 Zn at 2.15 Å (S–O–Zn 128°) and 2 Na at 2.45 and 2.77 Å", "O2": "1 S at 1.48 Å, 1 Zn at 2.15 Å (S–O–Zn 141°) and 1 Na at 2.41 Å", "F": "2 Zn at 1.92 Å (135° apart) and 1 Na at 2.16 Å"}, "shortest_distances_of_other_pairs_Å": {"Na–S": 2.97, "Na–Zn": 3.37, "Zn–Zn": 3.54}, "lowest_mixture_of_other_formulas": [{"formula": "Na2Zn(SO4)2", "space_group": "P2/c", "share_of_atoms": 0.812, "formation_energy_eV_per_atom": -1.793, "structure_is_from": "the Materials Project"}, {"formula": "ZnF2", "space_group": "P4_2/mnm", "share_of_atoms": 0.188, "formation_energy_eV_per_atom": -2.591, "structure_is_from": "the Materials Project"}], "energy_above_that_mixture_meV_per_atom": -10}, "structure": {"cell": {"a": 6.638, "b": 8.617, "c": 7.083, "beta": 114.08}, "sites": [["Na", "4e", 0, 0.3356, 0.25], ["Zn", "4a", 0, 0, 0], ["S", "4e", 0, 0.6799, 0.25], ["O", "8f", 0.1067, 0.2216, 0.6446], ["O", "8f", 0.1654, 0.4218, 0.9054], ["F", "4e", 0, 0.0852, 0.25]], "relaxed_in": "r²SCAN", "before_relaxation": {"source": "a calculated one from the Materials Project", "space_group": "C2/c", "cell": {"a": 6.828, "b": 8.685, "c": 7.246, "beta": 113.77}, "sites": [["Na", "4e", 0, 0.3366, 0.25], ["Zn", "4a", 0, 0, 0], ["S", "4e", 0, 0.6796, 0.25], ["O", "8f", 0.1007, 0.2218, 0.6422], ["O", "8f", 0.1645, 0.4223, 0.899], ["F", "4e", 0, 0.0857, 0.25]]}}, "notes_on_the_results": {"notes": ["Through its 6 O and 1 F, Na shares edges with 2 Na, 4 Zn and 1 S, and corners with 4 S. Through its 4 O and 2 F, Zn shares edges with 4 Na, and corners with 2 Zn (Zn–F–Zn 135°) and 4 S. Through its 4 O, S shares an edge with 1 Na, and corners with 4 Na and 4 Zn.", "The formation energy is relative to bcc Na, hcp Zn, orthorhombic S₈, O₂ molecules and F₂ molecules.", "The relaxed crystal is itself among the listed phases, one from the Materials Project, and the Materials Project or the COD lists a sample in its space group.", "No moments survive from a start with parallel spins.", "The band gap is indirect, from the zone-boundary point k = (0.5, 0.5, 0) to Γ. The least direct gap lies at Γ. Here k is in the reciprocal axes of the conventional cell."]}, "run_times": {"relaxation_and_ground_state": ["r²SCAN single point (16 atoms, 48 k-points, spin-polarised): 13 s on 4 vCPUs (AMD EPYC).", "r²SCAN single point (16 atoms, 245 k-points): 7 s on 16 vCPUs (AMD EPYC).", "r²SCAN relaxation (16 atoms, 48 k-points, 5 steps): 8 s on 16 vCPUs (AMD EPYC).", "r²SCAN single point with band energies (16 atoms, 48 k-points, bands at 109 k-points): 8 s on 16 vCPUs (AMD EPYC).", "r²SCAN single point with band energies, 2 runs (16 atoms, 48 k-points): 10 s (bands at 20 k-points) and 14 s (bands at 37 k-points) on 4 vCPUs (AMD EPYC).", "Together these used 8.6 vCPU-minutes."]}}